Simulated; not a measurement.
{"formula": "SbSeI", "space_group": "Pnma", "property": "a first look at the phonon spectrum and its stability", "method": {"name": "harmonic phonons in a learned potential, starting from the crystal as relaxed in r²SCAN+rVV10", "program": "the learned potential PET-MAD", "settings": {"potential": "PET-MAD"}, "run_in": "PET-MAD", "by_quantity": ["standard entropy: PET-MAD, harmonic, on a structure that the potential relaxed and DFT didn't, at 298 K", "heat capacity: PET-MAD, harmonic, at constant volume, on a structure that the potential relaxed and DFT didn't, at 298 K", "highest phonon at Γ without LO–TO splitting: PET-MAD, harmonic, on a structure that the potential relaxed and DFT didn't"], "in_general": "The potential, and not DFT, relaxes the crystal. Force constants come from moving each atom in a supercell. A potential has no electric fields or spins, so the LO–TO splitting is missing. In PET-MAD, 14 of 217 non-magnetic crystals known at room temperature have imaginary modes, and nine in ten of the stable ones' entropies lie within 8% of measured ones (CRC Handbook; Robie and Hemingway, 1995). The potential gives the forces, and no DFT is run. Our own scripts relax the crystal, and find the force constants and frequencies at the calculated wavevectors. phonopy interpolates, and the scripts sum over its modes.", "caveats": ["The potential has no electric fields, so a polar insulator's LO–TO splitting is missing, and the top of its spectrum may be too low. PET-MAD learned no dispersion forces, so the low modes that move whole layers, chains or molecules are unsure."]}, "notes": ["Harmonic phonons in the learned potential PET-MAD, which learned r²SCAN, from moving each atom in a supercell at least 16 Å across. The potential itself relaxed the crystal, to 33.75 Å³ per atom, and every value here is for that structure, which DFT didn't relax. The potential has no electric fields, so a polar insulator's LO–TO splitting is missing, and the top of its spectrum may be too low. PET-MAD learned no dispersion forces, so the low modes that move whole layers, chains or molecules are unsure.", "Dispersion: every mode's frequency in cm⁻¹ along three lines from Γ, in the reciprocal axes of the conventional cell, up to the wave that doubles the primitive cell. A point with * is interpolated."], "structure": {"cell": {"a": 8.835, "b": 4.141, "c": 10.497}, "sites": [["Sb", "4c", 0.1154, 0.25, 0.1293], ["Se", "4c", 0.3357, 0.25, 0.4537], ["I", "4c", 0.015, 0.25, 0.6741]], "relaxed_in": "r²SCAN+rVV10", "starting_structure": "a measured one from the Crystallography Open Database"}, "values": {"has_no_imaginary_phonon_by_a_learned_potential": true, "lowest_optical_phonon_at_Γ_(negative_if_imaginary)_by_a_learned_potential_in_cm⁻¹": 21, "highest_phonon_at_Γ_without_the_LO_shift_by_a_learned_potential_in_cm⁻¹": 213, "lowest_phonon_among_the_waves_that_double_the_cell_(negative_if_imaginary)_by_a_learned_potential_in_cm⁻¹": 15, "most_imaginary_phonon_(negative_or_0_if_there_is_none)_by_a_learned_potential_in_cm⁻¹": 0, "top_of_the_phonon_spectrum_by_a_learned_potential_in_cm⁻¹": 214, "mean_phonon_frequency_by_a_learned_potential_in_cm⁻¹": 99, "ratio_of_the_lowest_phonon_gap's_upper_edge_to_its_lower_(1_if_there_is_no_gap)_by_a_learned_potential": 1.08, "zero-point_energy_by_a_learned_potential_in_meV_per_atom": 18.5, "vibrational_entropy_at_298_K_by_a_learned_potential_in_J/(K·mol_of_atoms)": 48.0, "harmonic_heat_capacity_at_298_K_by_a_learned_potential_in_J/(K·mol_of_atoms)": 24.3}, "notes_on_the_results": {"notes": ["Stability: no mode is imaginary at the wavevectors that were calculated, and the interpolation finds none between them, though it can miss a weak instability to a uniform strain.", "At Γ the optical modes are at 21, 28, 35, 36, 39, 46, 47, 51, 51, 52, 58, 60, 64, 65, 67, 91, 99, 100, 103, 116, 120, 122, 122, 129 (×2), 165, 174, 176, 179, 204, 207, 210 and 213 cm⁻¹. The whole spectrum's top is 214 cm⁻¹.", "On the zone's boundary, where a wave doubles the cell, the lowest mode at each point is 15 cm⁻¹ at q = (1/2, 0, 1/2), 15 cm⁻¹ at q = (1/2, 0, 0), 16 cm⁻¹ at q = (0, 0, 1/2), 35 cm⁻¹ at q = (0, 1/2, 0), 39 cm⁻¹ at q = (0, 1/2, 1/2), 39 cm⁻¹ at q = (1/2, 1/2, 0) and 40 cm⁻¹ at q = (1/2, 1/2, 1/2). The softest has 41% of its kinetic energy on Sb, 34% on I and 25% on Se. Here q is in the reciprocal axes of the conventional cell.", "Branches, with each element's share of their kinetic energy: 32 from 0 to 188 cm⁻¹ (37% I, 33% Sb, 29% Se); 4 from 204 to 214 cm⁻¹ (65% Se, 35% Sb). The gap between them is 16 cm⁻¹ wide, and the frequency of its upper edge is 1.08 times that of its lower edge.", "The mean frequency is 99 cm⁻¹. By element it is 99 for Sb, 134 for Se and 65 for I. At 298 K the root-mean-square displacement along one axis, averaged over all directions, is 0.207 Å for Sb, 0.197 Å for Se and 0.215 Å for I.", "The zero-point energy is 18.5 meV per atom, and the vibrational free energy, with it, is −69 meV per atom at 298 K, −250 at 600 K and −549 at 1000 K. At 298 K the entropy is 48.0 and the heat capacity at constant volume 24.3 J/(K·mol of atoms), which is 98% of 3R. These leave out anharmonicity, thermal expansion and any part of the electrons or spins.", "Along (ζ, 0, 0), ζ = 0: 0 (×3), 21, 28, 35, 36, 39, 46, 47, 51, 51, 52, 58, 60, 64, 65, 67, 91, 99, 100, 103, 116, 120, 122, 122, 129 (×2), 165, 174, 176, 179, 204, 207, 210, 213; ζ = 1/4*: 4, 8, 16, 19, 26, 34, 36, 41, 43, 48, 50, 51, 53, 59, 61, 64, 65, 67, 91, 96, 104, 105, 117, 121, 121, 122, 129 (×2), 166, 174, 176, 176, 205, 207, 212, 213; ζ = 1/2: 15 (×2), 17 (×2), 30 (×2), 37 (×2), 46 (×2), 49 (×2), 56 (×2), 64 (×2), 66 (×2), 93 (×2), 106 (×2), 119 (×2), 121 (×2), 129 (×2), 170 (×2), 176 (×2), 206 (×2), 214 (×2).", "Along (0, ζ, 0), ζ = 0: as above; ζ = 1/4: 23, 34, 36, 39, 44, 45, 47, 50, 51, 56, 57, 57, 73, 74, 79, 80, 84, 88, 101, 101, 102, 103, 104, 109, 135, 136, 141, 142, 151, 152, 154, 180, 205 (×2), 208, 210; ζ = 1/2: 35 (×2), 42 (×2), 45 (×2), 48 (×2), 58 (×2), 62 (×2), 65 (×2), 67 (×2), 82 (×2), 89 (×2), 108 (×2), 108 (×2), 130 (×2), 131 (×2), 148 (×2), 160 (×2), 206 (×2), 207 (×2).", "Along (0, 0, ζ), ζ = 0: as above; ζ = 1/4*: 4, 10, 16, 20, 24, 31, 39, 42, 46, 48, 51, 51, 53, 58, 58, 64, 64, 66, 90, 96, 107, 108, 116, 121 (×2), 122, 129 (×2), 166, 170, 179, 186, 205, 207, 211, 214; ζ = 1/2: 16 (×2), 16 (×2), 26 (×2), 44 (×2), 47 (×2), 49 (×2), 57 (×2), 60 (×2), 65 (×2), 92 (×2), 111 (×2), 119 (×2), 122 (×2), 129 (×2), 167 (×2), 188 (×2), 206 (×2), 214 (×2)."]}, "run_times": {"this_calculation": ["The learned potential PET-MAD, relaxation, and finite-displacement phonons in a supercell (192 atoms, 72 displacements): 47 s on 4 vCPUs (Intel Xeon).", "phonopy, phonon spectrum and thermal properties from given force constants (12 atoms): 1 s on 4 vCPUs (AMD EPYC).", "phonopy, phonon dispersion from given force constants (12 atoms): 1 s on 4 vCPUs (AMD EPYC).", "Together these used 3.3 vCPU-minutes."]}}